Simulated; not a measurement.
{"formula": "Ti3Nb2Zn3", "space_group": "Immm", "property": "altermagnetism and spin splitting", "method": {"name": "r²SCAN", "program": "dft", "known_error": "Its classing of a given order agreed with a second analysis for all 137 antiferromagnets in our tests, so it is as sure as the calculated order and structure."}, "notes": ["In the calculated order, spins are parallel out to 2.80 Å, and opposed in all of the Ti1–Ti1 pairs at 3.87 Å and in all of the Ti2–Ti2 pairs at 3.87 Å. An element's sites are numbered as they come in the structure. The real crystal's pattern can be another.", "The remaining notes are on the crystal's structure and ground state.", "r²SCAN can give a metal moments that are too large, or that the real one lacks, and can choose the wrong order."], "caution": "The crystal's structure or ground state is in some doubt; see the notes after the results.", "structure": {"cell": {"a": 4.004, "b": 3.872, "c": 16.687}, "sites": [["Ti", "2a", 0, 0, 0], ["Ti", "4j", 0.5, 0, 0.1175], ["Nb", "4i", 0, 0, 0.2465], ["Zn", "2c", 0.5, 0.5, 0], ["Zn", "4j", 0.5, 0, 0.3761]], "relaxed_in": "r²SCAN", "starting_structure": "a calculated one from the Alexandria database"}, "values": {"is_altermagnet": false, "largest_spin_moment_within_a_sphere_μB": 0.84}, "ground_state": {"method": "r²SCAN", "program": "dft", "energy_above_hull_meV_per_atom": 60, "magnetic_order": "antiferromagnetic", "kind_of_order_is_decided_in_this_method": false}, "notes_on_the_results": {"notes": ["It isn't an altermagnet, since a translation takes one spin's atoms to the other's, which makes the two spins' bands the same at every k-point. None of the orders that were searched is one.", "The remaining notes are on the crystal's structure and ground state.", "The magnetic order is undecided, since the lowest states are too close to rank with confidence."]}}